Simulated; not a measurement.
{"material": "amorphous H₃₄Si₃₄N₃₂ at 2.326 g/cm³", "family": "covalent amorphous films", "design": {"base": "Si", "second": "H", "second_percent": 34, "third": "N", "third_percent": 32, "fourth": null, "fourth_percent": 0, "packing": 92}, "nominal_atomic_percent": {"H": 34.0, "N": 32.0, "Si": 34.0}, "method": "One cell of this glass, which learned potentials quenched from the melt and DFT then relaxed. One cell's values scatter about the glass's. Springs hindered gas molecules from forming while it was hot, and where there is Si they also hinder any O from bonding to C or H. The density is an input. So fast a quench leaves far more dangling bonds than a real film has, and the composition may really crystallise or unmix. VASP then calculated the cells in r²SCAN+rVV10 at one k-point, without spin. A cell counts as relaxed if no force is over 0.15 eV/Å. A learned potential proposes how the ions follow a strain or a field, and directions in which it slides are pinned. That can leave one cell's modulus a fifth too high. The moduli are Voigt's averages, an upper bound. Neighbours are counted within 0.4 Å of the sum of their covalent radii but not across four-membered rings, and their means are over the atoms other than hydrogen. The mean bond length averages each kind of bond's median, and leaves out bonds to hydrogen. The formation energy is from the elements' crystals and molecules, whose runs had their own cutoff and k-meshes, with no correction. The electrons' responses are plain r²SCAN's. The spectrum is of independent electrons on a finer mesh, with the empty bands raised by HSE06's shift. The index is at 633 nm, from ε∞ in a finite field, with that spectrum's dispersion. A defect's absorption can pull a cell's index below √ε∞.", "check_against_measurements": {"summary": "Against measurements on deposited films, at their measured densities, this method's mean error, and its root-mean-square error in a change, were: Young's modulus 15% high and 31% (9 cases, and 4 with no value); index 31% high and 76% (10 cases, and 7 with no value); dielectric constant κ 4% low and 23% (13 cases, and 1 with no value). Over amorphous materials of all sorts, they were 1% high and 2% for 50 bond lengths, and 1% high and 13% for 53 coordination numbers. The index did no better than predicting no change. No formation energy or thermal conductivity was compared.", "properties": {"Young's modulus": {"bar": "missed, with an error in a change of 31%, against a bar of 22% and 143% for predicting no change", "least_change_taken_as_resolved": "37%"}, "dielectric constant κ": {"bar": "missed, with an error in a change of 23%, against a bar of 15% and 40% for predicting no change", "least_change_taken_as_resolved": "27%"}, "mean bond length": {"bar": "missed, with an error in a change of 2.7% among films, against a bar of 2% and 22% for predicting no change", "least_change_taken_as_resolved": "4%"}, "mean coordination number": {"bar": "missed, with an error in a change of 13% (15% among films), against a bar of 10% and 69% for predicting no change", "least_change_taken_as_resolved": "17%"}}, "failed": {"refractive index": "an error in a change of 76%, against a bar of 3.5% and 18% for predicting no change"}}, "atoms_in_the_cell": {"H": 44, "N": 42, "Si": 44}, "density_g_per_cm3": 2.326, "youngs_modulus_gpa": 116.537, "mean_coordination": 3.616, "mean_bond_length_angstrom": 1.775, "formation_energy_ev_per_atom": -0.594, "pressure_gpa": 1.375, "refractive_index": 2.016, "bulk_modulus_gpa": 75.96, "shear_modulus_gpa": 46.829, "electronic_dielectric_constant": 3.882, "hse06_gap_between_levels_at_gamma_ev": 2.64, "failures": ["It gave no ions' response. The learned potential, which proposes the ions' moves, kept sliding into other minima."], "structure_from_the_learned_potential": {"cubic_cell_side_angstrom": 11.008, "positions_angstrom": {"H": [[10.188, 9.772, 6.006], [7.422, 7.58, 4.238], [4.967, 4.976, 9.957], [7.521, 3.446, 3.705], [2.156, 0.044, 5.056], [7.01, 8.964, 2.363], [6.169, 4.233, 10.352], [5.529, 10.29, 3.796], [8.692, 4.154, 9.533], [10.91, 3.225, 8.931], [3.24, 2.139, 4.102], [6.497, 4.487, 7.811], [7.48, 5.459, 5.108], [0.993, 8.988, 5.381], [8.09, 0.595, 7.296], [3.001, 1.73, 7.304], [2.821, 6.997, 4.654], [8.983, 5.909, 3.367], [3.035, 9.236, 3.728], [7.143, 3.073, 8.515], [7.8, 3.301, 6.075], [1.586, 3.343, 7.017], [9.448, 7.778, 10.642], [5.688, 1.85, 7.379], [4.765, 1.177, 2.433], [9.565, 10.972, 2.606], [0.413, 9.796, 1.73], [8.998, 3.465, 0.579], [10.148, 2.618, 6.976], [4.688, 9.321, 2.156], [0.759, 1.999, 5.24], [8.038, 6.866, 1.262], [6.81, 10.956, 1.16], [0.33, 3.964, 0.207], [4.967, 6.102, 5.319], [4.135, 0.943, 5.738], [0.21, 1.249, 3.07], [6.362, 5.558, 3.544], [2.463, 7.734, 2.531], [7.724, 1.863, 1.668], [6.622, 3.934, 1.782], [10.775, 10.644, 4.484], [4.997, 7.984, 4.353], [9.855, 5.775, 1.005]], "N": [[0.834, 7.463, 0.607], [2.298, 0.589, 1.463], [10.951, 8.344, 7.957], [9.254, 1.73, 4.691], [3.591, 2.777, 0.644], [6.334, 8.64, 0.181], [4.592, 10.895, 0.109], [2.064, 7.014, 9.16], [0.139, 1.08, 0.419], [3.565, 8.108, 0.172], [8.886, 5.585, 7.305], [10.536, 4.306, 4.974], [2.744, 5.585, 1.11], [9.042, 10.031, 0.444], [4.222, 10.633, 8.333], [3.345, 5.333, 7.235], [2.33, 1.265, 9.654], [2.247, 4.48, 4.796], [1.337, 9.745, 10.114], [9.906, 7.162, 5.416], [5.566, 8.058, 7.998], [9.537, 8.334, 2.825], [9.905, 10.857, 9.057], [6.478, 1.358, 4.981], [2.358, 4.134, 9.509], [7.367, 6.416, 9.717], [1.415, 3.378, 2.403], [4.532, 5.905, 9.733], [6.059, 9.745, 6.258], [4.959, 2.064, 9.53], [0.516, 6.076, 3.09], [10.587, 5.839, 9.519], [6.987, 10.777, 9.52], [0.687, 5.736, 7.02], [6.139, 5.388, 7.44], [4.777, 3.547, 5.615], [3.358, 9.003, 6.253], [8.397, 8.983, 7.545], [8.065, 10.142, 4.406], [4.228, 4.196, 2.866], [1.414, 10.655, 7.515], [5.563, 6.192, 1.156]], "Si": [[6.938, 8.396, 6.907], [4.059, 6.477, 0.439], [2.738, 0.557, 8.141], [1.982, 8.187, 10.497], [5.211, 1.907, 6.013], [1.639, 6.709, 1.931], [10.049, 6.89, 3.649], [3.583, 8.25, 4.686], [5.913, 6.619, 8.769], [9.98, 9.625, 1.796], [6.468, 10.66, 4.864], [4.674, 9.392, 7.248], [9.823, 8.524, 6.633], [3.929, 1.104, 1.236], [0.337, 9.92, 8.657], [0.59, 6.83, 8.326], [5.248, 0.319, 9.545], [3.023, 5.603, 8.875], [6.907, 7.02, 0.368], [10.474, 2.633, 5.538], [7.328, 10.07, 0.118], [1.593, 0.3, 10.886], [1.92, 9.945, 6.012], [3.31, 2.649, 9.976], [9.435, 0.132, 4.193], [8.316, 10.578, 8.321], [5.731, 4.929, 2.39], [4.769, 5.084, 6.346], [10.223, 5.599, 6.159], [2.963, 3.963, 1.705], [0.971, 1.686, 1.911], [0.859, 4.495, 3.762], [6.473, 2.876, 9.845], [3.636, 3.538, 4.32], [8.194, 2.238, 0.305], [9.682, 0.547, 10.685], [8.804, 5.517, 9.035], [7.716, 2.517, 4.819], [4.761, 9.265, 0.696], [10.398, 6.755, 0.056], [7.488, 6.169, 6.392], [0.6, 4.18, 9.795], [7.93, 8.703, 3.452], [1.939, 4.663, 6.479]]}}, "structure_relaxed_by_dft": {"cubic_cell_side_angstrom": 11.008, "positions_angstrom": {"H": [[10.174, 9.839, 5.884], [7.406, 7.578, 4.233], [4.876, 5.033, 9.907], [7.395, 3.25, 3.516], [2.282, 0.132, 5.094], [7.028, 9.085, 2.415], [6.232, 4.207, 10.119], [5.541, 10.281, 3.86], [8.496, 4.467, 9.354], [0.424, 2.837, 8.838], [3.136, 2.113, 4.082], [6.383, 4.353, 7.81], [7.213, 5.579, 5.203], [1.017, 9.159, 5.333], [8.047, 0.599, 7.365], [3.116, 1.787, 7.392], [2.711, 6.994, 4.704], [8.969, 5.965, 3.323], [2.948, 9.208, 3.775], [7.277, 2.885, 8.381], [7.748, 3.425, 5.907], [1.482, 3.4, 6.98], [9.201, 7.713, 0.344], [5.556, 1.97, 7.447], [4.777, 1.024, 2.605], [9.534, 11.005, 2.582], [0.461, 9.852, 1.84], [9.291, 3.492, 0.393], [10.056, 2.725, 6.933], [4.499, 9.324, 2.27], [0.689, 1.981, 5.248], [7.804, 6.831, 1.716], [6.942, 0.056, 1.199], [0.649, 3.994, 10.856], [4.881, 6.038, 5.323], [4.131, 0.886, 5.765], [0.188, 1.253, 3.037], [6.332, 5.438, 3.619], [2.431, 7.684, 2.492], [7.912, 1.959, 1.56], [6.459, 3.961, 1.709], [10.806, 10.705, 4.393], [4.917, 7.936, 4.305], [9.983, 5.551, 0.831]], "N": [[0.752, 7.474, 0.551], [2.32, 0.561, 1.507], [0.1, 8.442, 7.768], [9.21, 1.734, 4.654], [3.736, 2.68, 0.773], [6.317, 8.69, 0.436], [4.646, 10.851, 0.208], [2.018, 7.075, 9.133], [0.206, 1.047, 0.39], [3.513, 8.119, 0.187], [8.884, 5.4, 7.095], [10.49, 4.298, 4.849], [2.684, 5.541, 1.026], [9.099, 10.065, 0.447], [4.301, 10.605, 8.371], [3.226, 5.393, 7.204], [2.551, 1.194, 9.759], [2.152, 4.484, 4.787], [1.344, 9.763, 10.096], [9.921, 7.244, 5.326], [5.601, 8.048, 8.062], [9.54, 8.407, 2.854], [9.951, 10.835, 9.025], [6.457, 1.345, 5.097], [2.91, 3.891, 9.463], [7.249, 6.467, 10.129], [1.406, 3.356, 2.366], [4.502, 5.975, 9.725], [6.095, 9.698, 6.301], [5.216, 1.927, 9.64], [0.484, 6.073, 3.018], [10.138, 6.467, 9.348], [7.055, 10.659, 9.578], [0.598, 5.875, 6.863], [5.984, 5.236, 7.47], [4.633, 3.499, 5.613], [3.388, 9.017, 6.265], [8.461, 8.981, 7.491], [8.072, 10.17, 4.436], [4.116, 4.226, 2.901], [1.512, 10.745, 7.523], [5.378, 6.271, 1.332]], "Si": [[6.971, 8.306, 6.957], [4.005, 6.467, 0.375], [2.848, 0.583, 8.2], [1.944, 8.179, 10.453], [5.146, 1.913, 6.056], [1.586, 6.688, 1.833], [10.047, 6.925, 3.611], [3.528, 8.218, 4.72], [6.139, 6.61, 8.813], [10.041, 9.59, 1.762], [6.476, 10.648, 4.944], [4.718, 9.332, 7.293], [9.892, 8.571, 6.546], [3.98, 1.029, 1.371], [0.41, 9.929, 8.594], [0.498, 6.82, 8.315], [5.343, 0.205, 9.626], [2.909, 5.538, 8.892], [6.804, 7.036, 0.657], [10.413, 2.669, 5.504], [7.357, 10.061, 0.205], [1.679, 0.274, 10.902], [1.989, 10.021, 6.023], [3.626, 2.523, 10.082], [9.433, 0.141, 4.154], [8.349, 10.519, 8.319], [5.615, 4.94, 2.441], [4.649, 5.044, 6.377], [10.156, 5.623, 6.032], [2.943, 3.936, 1.657], [0.979, 1.671, 1.887], [0.816, 4.498, 3.7], [6.674, 2.855, 9.744], [3.506, 3.525, 4.321], [8.391, 2.327, 0.198], [9.763, 0.532, 10.632], [8.544, 5.876, 8.859], [7.659, 2.504, 4.756], [4.702, 9.232, 0.819], [10.258, 6.756, 0.019], [7.402, 6.094, 6.593], [1.11, 4.022, 9.433], [7.931, 8.728, 3.487], [1.819, 4.751, 6.481]]}}, "run_times": ["melt and quenches on learned NEPs in LAMMPS, and an anneal on PET-MAD-S 1.6, 6 runs (130 to 131 atoms): 3,680 to 7,688 s each on 4 vCPUs (AMD EPYC, Intel Xeon).", "r²SCAN+rVV10 relaxation in VASP, 6 runs (130 to 131 atoms): 403 to 1,788 s each on 16 vCPUs (AMD EPYC, Intel Xeon).", "r²SCAN response to a field in VASP, 4 runs (130 to 131 atoms): 883 to 1,765 s each on 16 vCPUs (AMD EPYC).", "r²SCAN+rVV10 force constants in VASP, 3 runs (130 to 131 atoms): 649 to 857 s each on 16 vCPUs (AMD EPYC, Intel Xeon).", "r²SCAN+rVV10 elastic constants in VASP, 6 runs (130 to 131 atoms): 666 to 2,318 s each on 16 vCPUs (AMD EPYC, Intel Xeon).", "HSE06 levels in VASP, 4 runs (130 to 131 atoms): 73 to 127 s each on 16 vCPUs (AMD EPYC, Intel Xeon).", "r²SCAN optical spectrum in VASP, 4 runs (130 to 131 atoms): 494 to 860 s each on 16 vCPUs (AMD EPYC, Intel Xeon).", "r²SCAN+rVV10 force constants in VASP, with no result: 322 s on 16 vCPUs (Intel Xeon)."]}